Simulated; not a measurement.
{"formula": "Rb2ZrF6", "space_group": "P-3m1", "property": "relaxed structure and ground state", "method": {"name": "r²SCAN0", "program": "dft", "in_general": "The crystal is relaxed with density functional theory in a plane-wave PAW code, using r²SCAN0, a hybrid of r²SCAN with a quarter of exact exchange, with spin. DFT starts from a learned potential's guess (PET-MAD or PET-OMat) where that lies near the starting structure, and from the starting structure too where the guess goes far. A few collinear magnetic orders are tried wherever a moment survives, and the relaxation keeps the starting symmetry unless such an order lowers it. All this is at 0 K, for perfectly ordered crystals, without zero-point energy, spin–orbit coupling, a Hubbard U or long-range dispersion forces. Here r²SCAN relaxes each crystal first and searches its magnetic orders. r²SCAN0 then relaxes it again on a coarser k-mesh, and its energy is corrected to the usual mesh by the change that r²SCAN shows between the two. In HSE06, where we tested it, that leaves an error of about 2 meV per atom in an insulator, and up to 20 in a metal. Where both functionals give a crystal no moments and a gap of over 0.15 eV, and r²SCAN shows that the coarser mesh displaces its structure, that is corrected in the same way."}, "structure": {"cell": {"a": 6.109, "c": 4.746}, "sites": [["Rb", "2d", "1/3", "2/3", 0.3042], ["Zr", "1a", 0, 0, 0], ["F", "6i", 0.1586, 0.8414, 0.7694]], "relaxed_in": "r²SCAN0", "starting_structure": "a measured one from the Crystallography Open Database", "before_relaxation": {"space_group": "P-3m1", "cell": {"a": 6.16, "c": 4.82}, "sites": [["Rb", "2d", "1/3", "2/3", 0.309], ["Zr", "1a", 0, 0, 0], ["F", "6i", 0.167, 0.833, 0.794]]}}, "values": {"volume_Å3_per_atom": 17.04, "density_g_per_cm3": 4.07, "formation_energy_eV_per_atom": -3.759, "band_gap_eV": 10.53, "least_direct_gap_eV": 10.53, "magnetic_order": "none"}, "measured": ["Measured at an unlisted temperature: a = 6.160 Å and c = 4.820 Å (Bode and Teufer, Zeitschrift für anorganische und allgemeine Chemie 283, 18, 1956; COD 1534286). The relaxed volume is 3.2% smaller. In the measured cell, the relaxed fractional coordinates put every atom within 0.15 Å of its measured place."], "notes_on_the_results": {"notes": ["Relaxed Rb₂ZrF₆: space group P-3m1, 9 atoms in the primitive cell, 17.04 Å³ per atom, 4.07 g/cm³", "Neighbours: Rb has 12 F (3 at 2.88, 6 at 3.08 and 3 at 3.14 Å) [RbF₁₂ anticuboctahedron]. Zr has 6 F at 2.00 Å [ZrF₆ octahedron]. F has 1 Zr at 2.00 Å and 4 Rb (1 at 2.88, 2 at 3.08 and 1 at 3.14 Å). The shortest Rb–Zr distance is 3.81 Å and Rb–Rb 3.99 Å.", "Formation energy: −3.759 eV per atom, from bcc Rb (space group Im-3m), ω-Zr (space group P6/mmm; r²SCAN0 puts this form 18 meV per atom lower than hcp Zr) and F₂ molecules.", "Magnetism: no moments.", "r²SCAN had relaxed the crystal to 17.22 Å³ per atom.", "Band gap (r²SCAN0): 10.53 eV, direct, at Γ. The valence bands are as high at a point near k = (0, 0.26, 0.32), to within 0.01 eV. On this structure r²SCAN's gap is 7.75 eV, and its least direct gap is 7.76 eV. Here k is in the reciprocal axes of the conventional cell."]}, "run_times": {"this_calculation": ["r²SCAN single point, 4 runs (9 atoms): from 3 s (36 k-points) to 11 s (80 k-points, spin-polarised) on 4 vCPUs, summing to 25 s.", "r²SCAN relaxation (9 atoms, 80 k-points, 3 steps): 5 s on 4 vCPUs (AMD EPYC).", "r²SCAN0 relaxation (9 atoms, 36 k-points, 4 steps): 64 s on 16 vCPUs (Intel Xeon).", "r²SCAN single point with band energies, 2 runs (9 atoms, 80 k-points): 3 s (bands at 15 k-points) and 5 s (bands at 69 k-points) on 4 vCPUs (AMD EPYC).", "r²SCAN0 single point with band energies (9 atoms, 36 k-points, bands at 1 k-point): 17 s on 16 vCPUs (Intel Xeon).", "Together these used 24 vCPU-minutes."]}}